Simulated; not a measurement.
{"formula": "Sc3Ir2Ga", "space_group": "P4/mmm", "property": "plasma frequency and Fermi velocity", "method": {"name": "r²SCAN", "program": "The DFT code and BoltzTraP2 26.3.1", "known_error": "In our tests on 28 metals, its plasma frequencies missed the measured ones by 13% in the median and were mostly too high, most of all in the magnets Fe and FeSn, at 1.7 and 2.6 times the measured."}, "notes": ["BoltzTraP2 interpolated the bands from 1200 irreducible k-points. The sums over the Fermi surface are at 300 K, without spin–orbit coupling. The plasma frequency is Drude's, unscreened. All electrons are taken to have one mean free path λ, which isn't calculated. Correlations that make electrons heavier are left out."], "structure": {"cell": {"a": 3.24, "c": 9.852}, "sites": [["Sc", "1a", 0, 0, 0], ["Sc", "2g", 0, 0, 0.3241], ["Ir", "2h", 0.5, 0.5, 0.1657], ["Ga", "1d", 0.5, 0.5, 0.5]], "relaxed_in": "r²SCAN", "starting_structure": "a calculated one from the Alexandria database"}, "values": {"plasma_frequency_eV": 3.7, "rms_fermi_velocity_1e5_m_per_s": 4.69, "resistivity_times_mean_free_path_1e-16_ohm_m2": 18.2, "lowest_plasma_frequency_eV": 3.68, "highest_plasma_frequency_eV": 3.75, "resistivity_times_mean_free_path_along_best_axis_1e-16_ohm_m2": 16.9, "resistivity_times_mean_free_path_along_worst_axis_1e-16_ohm_m2": 21.7}, "ground_state": {"method": "r²SCAN", "program": "dft", "energy_above_hull_meV_per_atom": 6, "magnetic_order": "none"}, "notes_on_the_results": {"notes": ["The plasma frequency is 3.68 eV in the ab plane and 3.75 along c, with a root mean square of 3.70. On their own k-mesh, these sums have 0.41 states per eV and atom at the Fermi level.", "The resistivity times λ is 16.9 × 10⁻¹⁶ Ω m² in the ab plane and 21.7 along c, with a harmonic mean of 18.2."]}, "run_times": {"this_property": ["r²SCAN single point with band energies, 5 runs (6 atoms, 432 k-points): from 11 s (bands at 84 k-points) to 22 s (bands at 320 k-points) on 4 vCPUs (AMD EPYC), summing to 88 s.", "r²SCAN single point with band energies, 2 runs (6 atoms, 432 k-points): 7 s (bands at 462 k-points) and 11 s (bands at 1,200 k-points) on 16 vCPUs (AMD EPYC).", "BoltzTraP2, band interpolation and Boltzmann transport, 4 runs (6 atoms, 6 bands): from 11 s (462 irreducible k-points) to 18 s (1,200 irreducible k-points) on 4 vCPUs (AMD EPYC), summing to 58 s.", "Together these used 15 vCPU-minutes."]}}